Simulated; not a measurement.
{"formula": "NaMoO2(AsO4)", "space_group": "Pca2_1", "property": "effective masses", "method": {"name": "r²SCAN without spin–orbit coupling or phonons, as the bare bands' conductivity masses, averaged over each edge's carriers at 300 K", "program": "The DFT code and BoltzTraP2 26.3.1"}, "notes": ["A carrier's mass is the harmonic mean over directions.", "The distance to the next band is the least at one k-point, among the states within 0.1 eV of the edge.", "Coordinates of k are in the reciprocal axes of the conventional cell.", "The remaining notes are on the crystal's structure and ground state.", "In a wide-gap oxide of Ti, V, Nb, Ta, Mo or W, the gap in r²SCAN is typically 0 to 15% below the measured edge of absorption, by our tests."], "caution": "Some of these results are doubtful; see the notes after them.", "structure": {"cell": {"a": 15.149, "b": 6.555, "c": 10.07}, "sites": [["Na", "4a", 0.0567, 0.2376, 0], ["Na", "4a", 0.1905, 0.7263, 0.0339], ["Mo", "4a", 0.1007, 0.4871, 0.337], ["Mo", "4a", 0.1485, 0.9836, 0.7026], ["As", "4a", 0.1035, 0.4903, 0.6792], ["As", "4a", 0.1463, 0.9834, 0.3596], ["O", "4a", 0.0453, 0.4988, 0.5392], ["O", "4a", 0.0412, 0.4984, 0.817], ["O", "4a", 0.0459, 0.9581, 0.634], ["O", "4a", 0.0719, 0.7901, 0.3478], ["O", "4a", 0.0817, 0.1962, 0.358], ["O", "4a", 0.1215, 0.4811, 0.1692], ["O", "4a", 0.1273, 0.9786, 0.8702], ["O", "4a", 0.167, 0.2764, 0.6854], ["O", "4a", 0.1783, 0.6835, 0.6881], ["O", "4a", 0.2032, 0.5182, 0.4046], ["O", "4a", 0.204, 0.9756, 0.5002], ["O", "4a", 0.2095, 0.9792, 0.2229]], "relaxed_in": "r²SCAN", "starting_structure": "a calculated one from the Materials Project"}, "values": {"electron_mass_mₑ": 3.7, "electron_masses_by_direction_mₑ": {"along b": 1.8, "along c": 5.8, "along a": 11}, "electron_density_of_states_mass_mₑ": 3.5, "effective_density_of_conduction_states_at_300_K_per_cm3": 1.7e+20, "conduction_bottom_at": "zone-boundary point k = (0, 0.5, 0)", "distance_to_the_next_conduction_band_eV": 0.0, "hole_mass_mₑ": 8.4, "hole_masses_by_direction_mₑ": {"along b": 4.3, "along c": 11, "along a": 29}, "hole_density_of_states_mass_mₑ": 7.8, "effective_density_of_valence_states_at_300_K_per_cm3": 5.5e+20, "valence_top_at": "Γ", "distance_to_the_next_valence_band_eV": 0.0}, "ground_state": {"method": "r²SCAN", "program": "dft", "energy_above_hull_meV_per_atom": 0, "magnetic_order": "none"}, "notes_on_the_results": {"on_the_method": {"known_error": "We have no test on bands as narrow as its electrons' and holes', whose masses depend strongly on the functional, and whose real carriers often hop as small polarons."}}, "run_times": {"this_property": ["r²SCAN single point with band energies, 5 runs (72 atoms, 12 k-points): from 59 s (bands at 16 k-points) to 13 min (bands at 320 k-points) on 16 vCPUs, summing to 34 min.", "BoltzTraP2, band interpolation and Boltzmann transport (72 atoms, 24 bands, 286 irreducible k-points): 3 s on 4 vCPUs (AMD EPYC).", "Together these used 9.1 vCPU-hours."]}}